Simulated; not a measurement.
{"formula": "MgZn2MoN4", "space_group": "I-42m", "property": "Pockels effect", "method": {"name": "r²SCAN perturbation theory for χ⁽²⁾, the Raman tensors, the Born charges and the vibrations at Γ, in a clamped cell at 0 K and at low optical frequency", "program": "The DFT code, with our own scripts for combining those by Veithen, Gonze and Ghosez's formula", "known_error": "In our tests on ten bulk crystals with gaps over 1.5 eV in r²SCAN, a main entry was typically 16% from the measured one and 0.6 to 1.3 times it, but three or four times off against films of AlN and GaN, and other entries were rougher."}, "notes": ["r is in Voigt's notation, with x, y and z along a, b and c. Symmetry gives the entries that aren't listed, and all change sign in the inverted crystal.", "Each largest value is over all polarisations of the light and directions of the field. The field's sense, which isn't given, is the one that makes r positive, and its parts' signs follow that.", "A field E changes the refractive index n by −n³rE/2.", "The remaining notes are on the crystal's structure and ground state.", "The gap in r²SCAN is typically 20 to 30% too narrow, by our tests."], "values": {"largest_r_pm_per_V": 3.27, "largest_n3r_pm_per_V": 51.8, "largest_n3r_over_the_permittivity_along_the_field_pm_per_V": 4.01, "of_the_largest_r": {"light_polarised": "at θ = 69° from z and φ = 45° from x", "field": "at θ = 31° from z and φ = 45° from x", "electrons_part_pm_per_V": 2.65, "ions_part_pm_per_V": 0.62, "clamped_permittivity_along_the_field": 14.2, "vibrations_that_give_most": [{"frequency_cm-1": 264, "part_pm_per_V": 0.29, "kinetic_energy": "64% on Mg, 25% on Zn and 10% on N"}, {"frequency_cm-1": 693, "part_pm_per_V": 0.19, "kinetic_energy": "84% on N and 16% on Mo"}, {"frequency_cm-1": 471, "part_pm_per_V": 0.13, "kinetic_energy": "77% on N and 16% on Mg"}]}, "of_the_largest_n3r": {"light_polarised": "at θ = 57° from z and φ = 45° from x", "field": "at θ = 45° from z and φ = 45° from x", "refractive_index": 2.526, "r_pm_per_V": 3.21, "electrons_part_pm_per_V": 2.67, "ions_part_pm_per_V": 0.54, "vibrations_that_give_most": [{"frequency_cm-1": 264, "part_pm_per_V": 0.19, "kinetic_energy": "64% on Mg, 25% on Zn and 10% on N"}, {"frequency_cm-1": 178, "part_pm_per_V": 0.14, "kinetic_energy": "51% on Zn, 26% on Mo, 12% on N and 11% on Mg"}]}, "of_the_largest_n3r_over_the_permittivity": {"light_polarised": "at θ = 50° from z and φ = 45° from x", "field": "at θ = 63° from z and φ = 45° from x", "refractive_index": 2.548, "r_pm_per_V": 3.04, "electrons_part_pm_per_V": 2.59, "ions_part_pm_per_V": 0.45, "clamped_permittivity_along_the_field": 12.5, "vibrations_that_give_most": [{"frequency_cm-1": 178, "part_pm_per_V": 0.19, "kinetic_energy": "51% on Zn, 26% on Mo, 12% on N and 11% on Mg"}, {"frequency_cm-1": 314, "part_pm_per_V": 0.19, "kinetic_energy": "54% on Mg, 23% on N and 18% on Mo"}]}, "r_pm_per_V": {"r63": 3.23, "r41": 2.48}, "electrons_parts_pm_per_V": {"r63": 2.54, "r41": 2.18}, "ions_parts_pm_per_V": {"r63": 0.69, "r41": 0.31}, "refractive_indices_for_light_polarised": {"across c": 2.472, "along c": 2.671}}, "structure": {"cell": {"a": 4.69, "c": 8.945}, "sites": [["Mg", "2a", 0, 0, 0], ["Zn", "4d", 0, 0.5, 0.25], ["Mo", "2b", 0, 0, 0.5], ["N", "8i", 0.23, 0.23, 0.3803]], "relaxed_in": "r²SCAN", "starting_structure": "a calculated one from the Alexandria database"}, "ground_state": {"method": "r²SCAN", "program": "dft", "energy_above_hull_meV_per_atom": 12, "magnetic_order": "none"}, "notes_on_the_results": {"notes": ["The electrons' response keeps r²SCAN's own gap, which is about 2.3 eV on its k-mesh, though a mesh can miss the band edges. The cell is clamped, as above its acoustic resonances, so the part that a piezoelectric strain adds is left out."]}, "run_times": {"this_property": ["r²SCAN DFPT Raman tensors and χ⁽²⁾ with their ground state (8 atoms, 5×5×5 k-mesh, further k-points of its own for the field's response): 45 s on 16 vCPUs (Intel Xeon).", "r²SCAN DFPT Γ-point phonons, permittivity and Born charges with their ground state (8 atoms, 147 k-points, further k-points of its own for the field's response): 23 s on 16 vCPUs (Intel Xeon).", "Together these used 18 vCPU-minutes."]}}